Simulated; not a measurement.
{"formula": "La3NiWO6S3", "space_group": "P6_3/m", "property": "orbital make-up of the electronic states", "method": {"name": "r²SCAN, with Löwdin's projections of the states", "program": "our DFT code", "known_error": "In our tests on 61 crystals, our DFT code and VASP agreed within 0.05 eV on a centre and 1 point on a share nine times in ten, but another choice of orbitals often changes a share by 10 to 60% of itself, and typically moves a centre by 0.1 eV, or by 0.3 for an early metal's d and 0.7 for a metal's p."}, "notes": ["Our DFT code projects the states on free atoms' orbitals, made orthogonal by Löwdin's method, and our own script averages over energy, so counts and shares are approximate.", "A shell's centre is the mean energy of the middle 80% of its filled states, over all its element's atoms, and its marks are the means around their 10% and 90% points. Its count includes its share of the bonds, so a formally empty shell has one too.", "What a shell has below the lowest energy that is counted, as in the 2s bands of N, O and F, is left out, so its count can be short.", "Energies are from the Fermi level, and states are counted down to −12 eV. A shell may have gaps between its marks, so its centre is a mean and needn't be a level. Weight in a distant band can pull a mark far out, and the centre too.", "Densities of states are of both spins, and are converged to about 5%, except beside narrow peaks and in dips. Those at the Fermi level are averaged over about 0.1 eV, so beside a steep edge they take in its tail.", "The rest of the states lies in shells that aren't named, such as most elements' outer s, or in no orbital, as between the atoms. Most metals' empty p shells aren't projected on, so their neighbours' counts and shares take in part of that weight.", "The d shell of La is wide enough to take in part of the neighbours' states, so its weight in the filled states and at the Fermi level can be too high.", "The f shell of La is empty in the free atom, so its count is mixed in from other states, and its weight in the filled states and at the Fermi level depends much on the projection.", "These states are calculated without spin–orbit coupling, which would split W 5d.", "The remaining notes are on the crystal's structure and ground state.", "Without a U, r²SCAN can turn an insulating oxide or halide with moments into a metal.", "r²SCAN can give a metal moments that are too large, or that the real one lacks, and can choose the wrong order."], "caution": "The crystal's structure or ground state is in some doubt; see the notes after the results.", "structure": {"cell": {"a": 9.415, "c": 5.526}, "sites": [["La", "6h", 0.4056, 0.0896, 0.25], ["Ni", "2b", 0, 0, 0], ["W", "2c", "1/3", "2/3", 0.25], ["O", "12i", 0.1627, 0.5273, 0.0257], ["S", "6h", 0.0451, 0.8265, 0.25]], "relaxed_in": "r²SCAN", "starting_structure": "a calculated one from the Alexandria database"}, "values": {"filled_shells": {"La 5d": {"electrons_per_atom": 1.2, "centre_eV": -4.01, "lower_mark_eV": -6.2, "upper_mark_eV": -1.7}, "La 4f": {"electrons_per_atom": 0.2, "centre_eV": -2.97, "lower_mark_eV": -5.3, "upper_mark_eV": -1.2}, "Ni 3d": {"electrons_per_atom": 8.5, "centre_eV": -2.87, "lower_mark_eV": -4.6, "upper_mark_eV": -1.2}, "W 5d": {"electrons_per_atom": 3.0, "centre_eV": -6.01, "lower_mark_eV": -6.4, "upper_mark_eV": -4.7}, "O 2p": {"electrons_per_atom": 4.8, "centre_eV": -3.92, "lower_mark_eV": -6.1, "upper_mark_eV": -2.3}, "S 3p": {"electrons_per_atom": 4.6, "centre_eV": -2.83, "lower_mark_eV": -5.1, "upper_mark_eV": -0.8}}, "states_at_the_fermi_level_per_eV_per_atom": 0.086, "mean_states_per_eV_per_atom_in_ranges_from_the_fermi_level": {"−1.5 to 0 eV": 0.34, "−0.3 to 0 eV": 0.21, "0 to 0.3 eV": 0.095, "0 to 1.5 eV": 0.14}, "shares_at_the_fermi_level_percent": {"S 3p": 56, "Ni 3d": 29, "La 5d": 4, "O 2p": 4, "La 4f": 2, "W 5d": 1, "the rest": 4}, "states_at_the_fermi_level_per_eV_per_atom_of_its_element": {"La 5d": 0.016, "La 4f": 0.008, "Ni 3d": 0.35, "W 5d": 0.006, "O 2p": 0.007, "S 3p": 0.23}}, "ground_state": {"method": "r²SCAN", "program": "our DFT code", "energy_above_hull_meV_per_atom": 0, "magnetic_order": "ferromagnetic", "kind_of_order_is_decided_in_this_method": false}, "notes_on_the_results": {"notes": ["Within 1.5 eV of the Fermi level the density of states, per eV and atom and averaged over about 0.1 eV, is highest (0.88) at −1.20 eV. It stays above half of that from −1.43 to −0.98 eV. Unaveraged, it is under 0.002, as in a gap or a very light band, from about +1.41 to +1.66 eV.", "The remaining notes are on the crystal's structure and ground state.", "The magnetic order is undecided, since the lowest states are too close to rank with confidence."]}, "run_times": {"this_property": ["Our DFT code, r²SCAN single point with density of states (28 atoms, 96 k-points, 768-point k-mesh for the density of states, spin-polarised): 2.2 min on 16 vCPUs (AMD EPYC)."]}}